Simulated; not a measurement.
{"material": "YB₁₂ on Si(001)", "family": "metallic compounds on silicon and germanium", "design": {"semiconductor": "Si", "face": "(001)", "contact": "YB12"}, "name": "YB₁₂ on Si(001)", "semiconductor": "Si", "semiconductor_face": "(001)", "contact": "YB12", "contact_structure": "relaxed from COD 2310102", "contact_space_group": "Fm-3m", "spin": "none, so any magnetic order is left out", "terminating_element": null, "segregated_element": null, "method": "Periodic cells of alternating semiconductor and contact, each with two interfaces and its own orientation of the contact, which takes the strain. The learned potential PET-MAD chose each cell's endings and arrangement. Our DFT code then relaxed all but the semiconductor's middle in r²SCAN (PAW, 480 eV). A barrier joins r²SCAN's Fermi level to the bulk's HSE06 band edges through the electrostatic potential in that middle, with spin–orbit coupling in the valence edge. It and the interface energy are means of the cell's two interfaces. The interface energy is against the bulk semiconductor and the strained contact, whose strain energy is the learned potential's, at the chemical potentials given, which are in the middle of any range that is left free, and against the pure element for any added atoms. That with no reservoir has each cell at the potentials that favour it least, of those that the two crystals allow. A relaxation has settled once its forces are under 0.12 eV/Å and the next step promises under 0.03 eV, or once they are under 0.35 eV/Å and two steps have gained under 0.03 eV.", "check_against_measurements": {"summary": "This method failed its comparison with measurements on such contacts. Against published barriers of 12 compound contacts on Si and Ge, half of them sputtered nitrides and most with one reading, it was 0.30 eV off (root mean square). The difference between two contacts was 0.36 eV off, which is worse than the 0.26 eV of predicting none, and had the right sign in only 7 of 18 pairs that differ by 0.2 eV or more. Three of the nitrides, including the worst miss, had an amorphous layer at the interface, which the calculation lacks, but it fails without them too. SiGe and interface energies are unchecked. So these values are this method's, and aren't known to be a real contact's.", "properties": {}}, "notes": ["every interface is clean and at 0 K; the search lets the outer 3 to 4 Å of each crystal mix, which for a reactive metal can take up most or all of the contact, as that may be only 11 Å thick", "the search is short and can miss the lowest arrangement, and the barriers have no image lowering or band bending", "the k-mesh is shifted to leave out the zone's centre, so states at a band's very edge aren't sampled; a negative barrier means that the Fermi level lies in the band, and its size is rough", "VASP supplied the band edges' small steps from the k-mesh to the true extrema, and the spin–orbit shift"], "electron_barrier_eV": 0.34, "hole_barrier_eV": 0.78, "hse06_band_gap_eV": 1.12, "interface_energy_J_per_m2": 1.66, "interface_energy_with_no_reservoir_J_per_m2": 2.26, "values_are": "means over the cells", "cells_without_a_result": 0, "barrier_standard_error_eV": 0.1, "barrier_standard_error_is": "from the 0.14 eV by which such a contact's cells usually scatter", "chemical_potentials_against_the_elements_eV": {"Si": 0.0, "Y": -1.74, "B": -0.14}, "cells": [{"contact_face": "(111)", "contact_strains_percent": [2.7, -1.2], "area_angstrom2": 74.0, "formula": "B126Si80Y14", "electron_barrier_eV": 0.37, "hole_barrier_eV": 0.75, "interface_energy_J_per_m2": 1.56, "k_mesh": [6, 2, 1], "largest_force_eV_per_angstrom": 0.097, "relaxation_settled": true, "thickest_mixed_layer_angstrom": 0.5, "contact_atoms": 140, "contact_atoms_over_3.6_angstrom_from_the_semiconductors": 96, "structure_from_the_learned_potential": {"lattice_angstrom": [[3.846, 3.846, 0.0], [-11.539, 7.693, 0.0], [3.562, -0.954, 38.224]], "species": ["B", "B", "B", "B", "B", "B", "B", "B", "B", "B", "B", "B", "B", "B", "B", "B", "B", "B", "B", "B", "B", "B", "B", "B", "B", "B", "B", "Y", "Y", "Y", "B", "B", "B", "B", "B", "B", "B", "B", "B", "Si", "Si", "Si", "Si", "Si", "Y", "Si", "Si", "Si", "Si", "Si", "Si", "Si", "Si", "Si", "Si", "Si", "Si", "Si", "Si", "Si", "Si", "Si", "Si", "Si", "Si", "Si", "Si", "Si", "Si", "Si", "Si", "Si", "Si", "Si", "Si", "Si", "Si", "Si", "Si", "Si", "Si", "Si", "Si", "Si", "Si", "Si", "Si", "Si", "Si", "Si", "Si", "Si", "Si", "Si", "Si", "Si", "Si", "Si", "Si", "Si", "Si", "Si", "Si", "Si", "Si", "Si", "Si", "Si", "Si", "Si", "Si", "Si", "Si", "Si", "Si", "Y", "Si", "Si", "Si", "Si", "Si", "B", "B", "B", "B", "B", "B", "B", "B", "B", "Y", "Y", "Y", "B", "B", "B", "B", "B", "B", "B", "B", "B", "B", "B", "B", "B", "B", "B", "B", "B", "B", "B", "B", "B", "B", "B", "B", "B", "B", "B", "B", "B", "B", "B", "B", "B", "B", "B", "B", "Y", "Y", "Y", "B", "B", "B", "B", "B", "B", "B", "B", "B", "B", "B", "B", "B", "B", "B", "B", "B", "B", "B", "B", "B", "B", "B", "B", "B", "B", "B", "B", "B", "B", "B", "B", "B", "B", "B", "B", "Y", "Y", "Y", "B", "B", "B", "B", "B", "B", "B", "B", "B"], "cartesian_positions_angstrom": [[1.267, 4.912, -14.828], [0.405, 1.866, -14.81], [-2.604, 7.436, -14.824], [-3.856, 6.21, -14.797], [-8.202, 10.46, -14.882], [-1.333, 2.302, -14.828], [1.668, 3.171, -14.853], [-4.748, 9.56, -14.813], [-7.781, 8.717, -14.82], [-9.011, 7.463, -14.858], [-6.041, 8.281, -14.818], [-10.736, 7.882, -14.77], [-1.786, 4.043, -14.789], [-0.881, 6.994, -14.769], [-3.47, 4.456, -14.777], [-0.478, 5.316, -14.783], [-5.621, 6.606, -14.783], [-6.911, 5.311, -14.756], [-9.448, 6.491, -13.414], [0.912, 3.886, -13.377], [-7.305, 10.688, -13.371], [-6.778, 8.983, -13.348], [-0.328, 2.558, -13.335], [-5.452, 3.96, -13.324], [-4.183, 5.256, -13.297], [-0.796, 4.292, -13.316], [-5.943, 5.671, -13.258], [-3.0, 2.679, -12.77], [-4.374, 7.921, -12.717], [-9.515, 9.167, -12.683], [-8.253, 6.896, -12.36], [2.105, 4.208, -12.247], [-1.874, 6.781, -12.009], [-3.113, 5.582, -11.972], [-1.42, 5.079, -11.934], [-0.542, 1.542, -11.931], [-6.765, 6.374, -11.884], [-7.153, 8.099, -11.887], [-7.923, 11.279, -11.88], [-7.548, 9.717, -10.53], [-3.098, 6.832, -10.349], [-0.202, 4.791, -10.234], [-7.389, 5.397, -10.139], [-0.047, 2.382, -10.154], [-4.035, 4.051, -10.062], [-9.508, 9.624, -9.039], [-5.673, 9.651, -9.032], [-2.01, 1.878, -8.949], [-5.636, 5.805, -8.673], [-1.823, 5.756, -8.678], [-9.581, 7.72, -7.616], [1.949, 3.804, -7.56], [-5.783, 7.806, -7.507], [-2.033, 3.756, -7.455], [-5.732, 3.865, -7.319], [3.881, 3.853, -6.179], [-3.889, 7.696, -6.11], [-7.712, 7.71, -6.152], [0.003, 3.829, -6.177], [-3.84, 3.843, -6.012], [0.0, 1.923, -4.76], [-7.693, 5.77, -4.76], [-7.693, 9.616, -4.76], [0.0, 5.77, -4.76], [-3.846, 5.77, -4.76], [-5.77, 9.616, -3.4], [-1.923, 5.77, -3.4], [-5.77, 5.77, -3.4], [1.923, 1.923, -3.4], [-1.923, 1.923, -3.4], [-9.616, 7.693, -2.04], [-1.923, 7.693, -2.04], [-5.77, 7.693, -2.04], [1.923, 3.846, -2.04], [-1.923, 3.846, -2.04], [-3.846, 7.693, -0.68], [0.0, 3.846, -0.68], [-3.846, 3.846, -0.68], [-7.693, 7.693, -0.68], [3.846, 3.846, -0.68], [-7.693, 5.77, 0.68], [0.0, 5.77, 0.68], [-3.846, 5.77, 0.68], [-7.693, 9.616, 0.68], [0.0, 1.923, 0.68], [-1.923, 5.77, 2.04], [1.923, 1.923, 2.04], [-1.923, 1.923, 2.04], [-5.77, 5.77, 2.04], [-5.77, 9.616, 2.04], [-1.923, 7.693, 3.4], [1.923, 3.846, 3.4], [-1.923, 3.846, 3.4], [-5.77, 7.693, 3.4], [-9.616, 7.693, 3.4], [0.0, 3.846, 4.76], [-7.693, 7.693, 4.76], [3.846, 3.846, 4.76], [-3.846, 3.846, 4.76], [-3.846, 7.693, 4.76], [-0.01, 5.77, 6.031], [-7.677, 9.605, 6.15], [0.059, 1.913, 6.099], [-3.856, 5.788, 6.177], [-7.728, 5.771, 6.169], [-1.936, 1.92, 7.307], [-1.837, 5.849, 7.476], [-9.598, 9.517, 7.517], [-5.804, 5.827, 7.551], [-5.801, 9.61, 7.6], [1.798, 3.833, 8.679], [-2.072, 3.847, 8.677], [-5.702, 3.905, 8.927], [-5.866, 7.714, 9.02], [-9.685, 7.665, 9.034], [0.234, 5.686, 10.037], [-0.275, 0.398, 10.124], [-3.809, 7.295, 10.181], [-0.707, 2.856, 10.313], [-7.788, 7.602, 10.516], [-4.056, 4.943, 10.556], [-7.286, 6.052, 11.879], [-8.185, 9.221, 11.864], [2.969, 3.258, 11.87], [-3.209, 8.115, 11.95], [-2.42, 4.531, 11.938], [-0.707, 4.098, 11.948], [-5.68, 5.369, 11.982], [-1.909, 2.86, 12.003], [-7.07, 10.417, 12.319], [-5.793, 8.145, 12.648], [0.575, 1.719, 12.681], [-0.807, 6.92, 12.794], [2.13, 3.943, 13.243], [0.376, 4.405, 13.275], [-2.162, 1.821, 13.31], [-8.57, 8.341, 13.325], [-3.457, 7.06, 13.33], [-7.988, 6.64, 13.346], [-2.997, 5.339, 13.331], [-4.724, 5.738, 13.374], [-9.706, 6.961, 13.367], [3.132, 4.322, 14.716], [-4.581, 9.431, 14.745], [1.861, 3.018, 14.793], [-3.313, 4.3, 14.776], [-0.315, 5.15, 14.795], [-2.899, 2.622, 14.759], [-7.52, 8.584, 14.765], [-10.564, 7.759, 14.764], [0.09, 3.406, 14.76], [-2.001, 5.564, 14.805], [-1.169, 2.19, 14.804], [-4.192, 7.751, 14.794], [-9.256, 9.034, 14.827], [-2.451, 7.314, 14.82], [-6.301, 9.85, 14.818], [-5.052, 4.704, 14.814], [-5.452, 6.437, 14.863], [-7.119, 6.84, 14.878], [-9.076, 6.309, 16.25], [-4.047, 5.034, 16.257], [1.051, 3.753, 16.229], [-7.867, 7.671, 16.262], [-2.721, 6.286, 16.27], [-1.43, 1.112, 16.232], [-9.6, 8.025, 16.259], [-4.44, 6.769, 16.278], [0.715, 5.505, 16.239], [-6.723, 5.174, 16.96], [-1.592, 3.894, 16.938], [-8.011, 10.306, 16.939], [-5.182, 7.414, 17.653], [0.016, 6.187, 17.636], [-10.255, 8.757, 17.641], [-6.888, 7.964, 17.661], [-1.723, 6.565, 17.649], [-0.463, 1.418, 17.65], [-5.516, 9.162, 17.645], [-4.334, 4.062, 17.667], [0.767, 2.77, 17.636], [-4.141, 7.78, 19.047], [-2.867, 2.617, 19.115], [-9.307, 8.985, 19.149], [-5.404, 6.472, 19.16], [-0.309, 5.176, 19.091], [-10.614, 7.721, 19.049], [-8.429, 5.655, 19.118], [-3.263, 4.365, 19.089], [1.825, 3.046, 19.074], [-7.162, 6.865, 19.066], [-2.044, 5.616, 19.128], [3.046, 4.295, 19.111], [-7.621, 8.58, 19.166], [-2.454, 7.372, 19.06], [-1.198, 2.196, 19.104], [-6.348, 9.887, 19.051], [-4.987, 4.792, 19.171], [0.09, 3.491, 19.126], [-6.241, 7.207, 20.553], [-1.0, 5.898, 20.572], [0.254, 0.765, 20.544], [-4.879, 8.425, 20.538], [-3.61, 3.402, 20.557], [1.5, 2.104, 20.563], [-6.589, 8.95, 20.561], [-5.36, 3.755, 20.567], [-0.232, 2.49, 20.58], [-3.748, 6.055, 21.266], [1.373, 4.772, 21.279], [-8.885, 7.34, 21.253], [-6.026, 4.48, 21.945], [-0.926, 3.174, 21.98], [-7.321, 9.602, 21.938], [-3.908, 8.721, 21.93], [-2.633, 3.704, 21.968], [-9.045, 10.078, 21.952], [-6.524, 6.21, 21.944], [-1.287, 4.925, 21.977], [-7.726, 11.334, 21.954]]}, "structure_relaxed_in_r2scan": {"lattice_angstrom": [[3.846, 3.846, 0.0], [-11.539, 7.693, 0.0], [3.512, -0.986, 38.281]], "species": ["B", "B", "B", "B", "B", "B", "B", "B", "B", "B", "B", "B", "B", "B", "B", "B", "B", "B", "B", "B", "B", "B", "B", "B", "B", "B", "B", "Y", "Y", "Y", "B", "B", "B", "B", "B", "B", "B", "B", "B", "Si", "Si", "Si", "Si", "Si", "Y", "Si", "Si", "Si", "Si", "Si", "Si", "Si", "Si", "Si", "Si", "Si", "Si", "Si", "Si", "Si", "Si", "Si", "Si", "Si", "Si", "Si", "Si", "Si", "Si", "Si", "Si", "Si", "Si", "Si", "Si", "Si", "Si", "Si", "Si", "Si", "Si", "Si", "Si", "Si", "Si", "Si", "Si", "Si", "Si", "Si", "Si", "Si", "Si", "Si", "Si", "Si", "Si", "Si", "Si", "Si", "Si", "Si", "Si", "Si", "Si", "Si", "Si", "Si", "Si", "Si", "Si", "Si", "Si", "Si", "Si", "Y", "Si", "Si", "Si", "Si", "Si", "B", "B", "B", "B", "B", "B", "B", "B", "B", "Y", "Y", "Y", "B", "B", "B", "B", "B", "B", "B", "B", "B", "B", "B", "B", "B", "B", "B", "B", "B", "B", "B", "B", "B", "B", "B", "B", "B", "B", "B", "B", "B", "B", "B", "B", "B", "B", "B", "B", "Y", "Y", "Y", "B", "B", "B", "B", "B", "B", "B", "B", "B", "B", "B", "B", "B", "B", "B", "B", "B", "B", "B", "B", "B", "B", "B", "B", "B", "B", "B", "B", "B", "B", "B", "B", "B", "B", "B", "B", "Y", "Y", "Y", "B", "B", "B", "B", "B", "B", "B", "B", "B"], "cartesian_positions_angstrom": [[1.296, 4.907, -14.856], [0.418, 1.858, -14.84], [-2.582, 7.426, -14.841], [-3.83, 6.18, -14.837], [-8.189, 10.433, -14.853], [-1.307, 2.294, -14.847], [1.684, 3.145, -14.85], [-4.718, 9.559, -14.839], [-7.73, 8.705, -14.878], [-8.98, 7.455, -14.884], [-5.987, 8.282, -14.791], [-10.708, 7.876, -14.79], [-1.75, 4.029, -14.766], [-0.853, 6.998, -14.78], [-3.435, 4.433, -14.752], [-0.444, 5.317, -14.787], [-5.576, 6.606, -14.752], [-6.878, 5.305, -14.771], [-9.41, 6.49, -13.432], [0.951, 3.915, -13.395], [-7.266, 10.719, -13.377], [-6.783, 9.005, -13.38], [-0.286, 2.581, -13.373], [-5.447, 3.95, -13.341], [-4.166, 5.263, -13.319], [-0.754, 4.323, -13.316], [-5.922, 5.658, -13.262], [-2.941, 2.674, -12.749], [-4.358, 7.932, -12.711], [-9.478, 9.179, -12.68], [-8.236, 6.9, -12.372], [2.151, 4.238, -12.264], [-1.852, 6.797, -12.002], [-3.084, 5.574, -11.971], [-1.37, 5.109, -11.928], [-0.509, 1.578, -11.959], [-6.748, 6.375, -11.889], [-7.15, 8.121, -11.917], [-7.889, 11.294, -11.891], [-7.528, 9.73, -10.51], [-3.099, 6.837, -10.341], [-0.204, 4.801, -10.188], [-7.385, 5.399, -10.128], [-0.044, 2.382, -10.152], [-4.09, 4.102, -10.055], [-9.498, 9.606, -9.027], [-5.66, 9.664, -9.024], [-2.015, 1.855, -8.958], [-5.644, 5.829, -8.648], [-1.818, 5.763, -8.668], [-9.584, 7.712, -7.592], [1.94, 3.791, -7.56], [-5.783, 7.825, -7.498], [-2.037, 3.75, -7.461], [-5.739, 3.882, -7.315], [3.866, 3.852, -6.173], [-3.89, 7.694, -6.105], [-7.707, 7.713, -6.144], [-0.0, 3.822, -6.175], [-3.848, 3.843, -6.018], [0.0, 1.923, -4.76], [-7.693, 5.77, -4.76], [-7.693, 9.616, -4.76], [0.0, 5.77, -4.76], [-3.846, 5.77, -4.76], [-5.77, 9.616, -3.4], [-1.923, 5.77, -3.4], [-5.77, 5.77, -3.4], [1.923, 1.923, -3.4], [-1.923, 1.923, -3.4], [-9.616, 7.693, -2.04], [-1.923, 7.693, -2.04], [-5.77, 7.693, -2.04], [1.923, 3.846, -2.04], [-1.923, 3.846, -2.04], [-3.846, 7.693, -0.68], [0.0, 3.846, -0.68], [-3.846, 3.846, -0.68], [-7.693, 7.693, -0.68], [3.846, 3.846, -0.68], [-7.693, 5.77, 0.68], [0.0, 5.77, 0.68], [-3.846, 5.77, 0.68], [-7.693, 9.616, 0.68], [0.0, 1.923, 0.68], [-1.923, 5.77, 2.04], [1.923, 1.923, 2.04], [-1.923, 1.923, 2.04], [-5.77, 5.77, 2.04], [-5.77, 9.616, 2.04], [-1.923, 7.693, 3.4], [1.923, 3.846, 3.4], [-1.923, 3.846, 3.4], [-5.77, 7.693, 3.4], [-9.616, 7.693, 3.4], [0.0, 3.846, 4.76], [-7.693, 7.693, 4.76], [3.846, 3.846, 4.76], [-3.846, 3.846, 4.76], [-3.846, 7.693, 4.76], [0.008, 5.769, 6.016], [-7.667, 9.597, 6.145], [0.049, 1.924, 6.11], [-3.836, 5.794, 6.173], [-7.699, 5.764, 6.175], [-1.951, 1.884, 7.314], [-1.798, 5.868, 7.461], [-9.592, 9.488, 7.496], [-5.769, 5.824, 7.563], [-5.786, 9.592, 7.595], [1.814, 3.788, 8.648], [-2.011, 3.854, 8.669], [-5.659, 3.914, 8.963], [-5.87, 7.698, 9.031], [-9.709, 7.647, 9.023], [0.274, 5.521, 10.053], [-0.289, 0.372, 10.126], [-3.784, 7.241, 10.159], [-0.719, 2.783, 10.338], [-7.837, 7.586, 10.51], [-3.628, 4.822, 10.201], [-7.463, 6.02, 11.887], [-8.206, 9.188, 11.921], [2.937, 3.245, 11.89], [-3.309, 8.044, 11.965], [-2.451, 4.508, 11.93], [-0.733, 4.049, 11.968], [-5.962, 5.383, 12.261], [-1.962, 2.822, 12.003], [-7.116, 10.405, 12.375], [-5.873, 8.126, 12.68], [0.55, 1.688, 12.71], [-0.861, 6.95, 12.75], [2.111, 3.96, 13.264], [0.354, 4.358, 13.317], [-2.21, 1.824, 13.343], [-8.571, 8.304, 13.385], [-3.526, 7.039, 13.377], [-8.08, 6.591, 13.38], [-3.059, 5.295, 13.322], [-4.761, 5.705, 13.398], [-9.784, 6.965, 13.432], [3.073, 4.312, 14.77], [-4.637, 9.434, 14.796], [1.774, 3.012, 14.759], [-3.356, 4.299, 14.794], [-0.369, 5.184, 14.753], [-2.949, 2.619, 14.788], [-7.616, 8.604, 14.881], [-10.625, 7.751, 14.838], [0.028, 3.437, 14.835], [-2.055, 5.588, 14.768], [-1.221, 2.19, 14.84], [-4.222, 7.761, 14.846], [-9.356, 9.03, 14.799], [-2.498, 7.322, 14.85], [-6.366, 9.854, 14.888], [-5.099, 4.71, 14.857], [-5.49, 6.473, 14.852], [-7.157, 6.877, 14.856], [-9.157, 6.296, 16.303], [-4.076, 5.012, 16.291], [1.071, 3.718, 16.265], [-7.879, 7.576, 16.316], [-2.764, 6.276, 16.278], [-1.48, 1.146, 16.275], [-9.602, 8.044, 16.287], [-4.486, 6.753, 16.302], [0.629, 5.457, 16.25], [-6.759, 5.148, 16.981], [-1.644, 3.877, 16.982], [-8.057, 10.306, 17.007], [-5.177, 7.433, 17.688], [-0.048, 6.139, 17.659], [-10.303, 8.718, 17.678], [-6.907, 7.875, 17.702], [-1.778, 6.556, 17.675], [-0.505, 1.45, 17.682], [-5.611, 9.163, 17.686], [-4.349, 4.026, 17.69], [0.786, 2.747, 17.679], [-4.177, 7.726, 19.13], [-2.906, 2.594, 19.128], [-9.325, 9.001, 19.152], [-5.472, 6.441, 19.148], [-0.346, 5.15, 19.135], [-10.612, 7.714, 19.124], [-8.462, 5.614, 19.139], [-3.33, 4.335, 19.142], [1.795, 3.054, 19.139], [-7.216, 6.862, 19.145], [-2.087, 5.576, 19.144], [3.037, 4.296, 19.141], [-7.654, 8.597, 19.153], [-2.506, 7.322, 19.132], [-1.233, 2.19, 19.154], [-6.359, 9.882, 19.137], [-5.066, 4.763, 19.161], [0.054, 3.48, 19.15], [-6.222, 7.16, 20.599], [-1.08, 5.884, 20.605], [0.21, 0.758, 20.595], [-4.924, 8.447, 20.581], [-3.634, 3.334, 20.601], [1.485, 2.074, 20.608], [-6.656, 8.889, 20.597], [-5.375, 3.759, 20.607], [-0.246, 2.491, 20.626], [-3.775, 6.018, 21.276], [1.351, 4.753, 21.3], [-8.919, 7.329, 21.304], [-6.078, 4.433, 21.998], [-0.923, 3.173, 22.035], [-7.347, 9.569, 21.982], [-3.955, 8.746, 21.968], [-2.658, 3.638, 22.006], [-9.07, 10.048, 22.006], [-6.524, 6.181, 21.982], [-1.366, 4.913, 22.019], [-7.758, 11.312, 21.993]]}}, {"contact_face": "(100)", "contact_strains_percent": [2.7, 2.7], "area_angstrom2": 59.2, "formula": "B80Si72Y9", "electron_barrier_eV": 0.31, "hole_barrier_eV": 0.81, "interface_energy_J_per_m2": 1.76, "k_mesh": [4, 4, 1], "largest_force_eV_per_angstrom": 0.307, "relaxation_settled": true, "thickest_mixed_layer_angstrom": 0.0, "contact_atoms": 89, "contact_atoms_over_3.6_angstrom_from_the_semiconductors": 60, "structure_from_the_learned_potential": {"lattice_angstrom": [[7.693, 0.0, 0.0], [0.0, 7.693, 0.0], [-1.057, -0.011, 37.983]], "species": ["B", "B", "B", "B", "B", "B", "B", "B", "B", "B", "B", "B", "B", "B", "B", "B", "B", "B", "B", "B", "B", "B", "B", "B", "Y", "Y", "Y", "Si", "Si", "Si", "Si", "Si", "Si", "Si", "Si", "Si", "Si", "Si", "Si", "Si", "Si", "Si", "Si", "Si", "Si", "Si", "Si", "Si", "Si", "Si", "Si", "Si", "Si", "Si", "Si", "Si", "Si", "Si", "Si", "Si", "Si", "Si", "Si", "Si", "Si", "Si", "Si", "Si", "Si", "Si", "Si", "Si", "Si", "Si", "Si", "Si", "Si", "Si", "Si", "Si", "Si", "Si", "Si", "Si", "Si", "Si", "Si", "Si", "Si", "Si", "Si", "Si", "Si", "Si", "Si", "Si", "Si", "Si", "Si", "B", "B", "B", "B", "Y", "Y", "B", "B", "B", "B", "B", "B", "B", "B", "B", "B", "B", "B", "B", "B", "B", "B", "B", "B", "B", "B", "B", "B", "B", "B", "B", "B", "B", "B", "Y", "Y", "B", "B", "B", "B", "B", "B", "B", "B", "B", "B", "B", "B", "B", "B", "B", "B", "B", "B", "B", "B", "B", "B", "B", "B", "Y", "Y"], "cartesian_positions_angstrom": [[7.087, 3.846, -14.643], [4.458, 3.846, -14.638], [1.924, 6.372, -14.644], [1.924, 1.319, -14.64], [3.166, 7.692, -14.449], [0.684, 7.692, -14.447], [5.772, 5.099, -14.434], [5.771, 2.592, -14.435], [0.634, 3.847, -13.463], [3.213, 3.847, -13.46], [1.923, 5.115, -13.481], [1.922, 2.576, -13.479], [7.194, 7.692, -13.123], [4.347, 7.693, -13.122], [5.769, 1.4, -13.099], [5.77, 6.289, -13.097], [0.772, 2.694, -12.207], [0.782, 4.999, -12.204], [3.075, 2.693, -12.207], [3.066, 5.0, -12.204], [4.246, 6.23, -12.123], [7.29, 1.461, -12.128], [4.249, 1.464, -12.125], [7.295, 6.229, -12.123], [5.771, 3.844, -12.095], [1.925, 7.695, -12.099], [5.77, 7.694, -10.754], [0.041, 2.123, -10.274], [3.817, 2.126, -10.27], [0.039, 5.574, -10.27], [3.817, 5.58, -10.268], [1.926, 1.89, -8.899], [1.927, 5.805, -8.898], [5.773, 5.587, -8.841], [5.775, 2.116, -8.845], [5.772, 7.698, -7.563], [1.925, 3.847, -7.542], [1.925, 7.694, -7.491], [5.771, 3.85, -7.33], [3.794, 3.847, -6.097], [3.86, 0.001, -6.149], [0.056, 3.847, -6.097], [-0.01, 0.001, -6.148], [3.846, 5.77, -4.76], [3.846, 1.923, -4.76], [0.0, 5.77, -4.76], [0.0, 1.923, -4.76], [5.77, 1.923, -3.4], [5.77, 5.77, -3.4], [1.923, 1.923, -3.4], [1.923, 5.77, -3.4], [5.77, 3.846, -2.04], [5.77, 7.693, -2.04], [1.923, 3.846, -2.04], [1.923, 7.693, -2.04], [0.0, 0.0, -0.68], [0.0, 3.846, -0.68], [3.846, 0.0, -0.68], [3.846, 3.846, -0.68], [0.0, 1.923, 0.68], [0.0, 5.77, 0.68], [3.846, 1.923, 0.68], [3.846, 5.77, 0.68], [1.923, 5.77, 2.04], [1.923, 1.923, 2.04], [5.77, 5.77, 2.04], [5.77, 1.923, 2.04], [1.923, 7.693, 3.4], [1.923, 3.846, 3.4], [5.77, 7.693, 3.4], [5.77, 3.846, 3.4], [3.846, 3.846, 4.76], [3.846, 0.0, 4.76], [0.0, 3.846, 4.76], [0.0, 0.0, 4.76], [3.845, 5.77, 6.123], [3.844, 1.922, 6.124], [7.691, 5.768, 6.124], [7.692, 1.924, 6.124], [5.768, 1.947, 7.487], [1.922, 5.793, 7.487], [5.767, 5.737, 7.488], [1.921, 1.89, 7.489], [1.929, 3.842, 8.785], [5.773, 7.688, 8.785], [5.76, 3.841, 8.919], [1.915, 7.686, 8.919], [0.085, 3.839, 10.203], [3.93, 7.686, 10.205], [7.601, 7.686, 10.234], [3.754, 3.84, 10.237], [3.822, 1.893, 11.607], [7.668, 5.741, 11.602], [7.668, 1.938, 11.603], [3.822, 5.785, 11.606], [5.747, 2.635, 12.824], [1.897, 6.481, 12.826], [1.895, 1.196, 12.827], [5.744, 5.043, 12.826], [5.986, 2.456, 14.808], [2.133, 6.3, 14.809], [2.13, 1.373, 14.81], [5.983, 5.216, 14.809], [4.674, 7.681, 14.918], [0.832, 3.834, 14.942], [7.131, 1.399, 15.207], [7.135, 6.273, 15.207], [3.279, 5.244, 15.207], [3.283, 2.428, 15.208], [2.202, 7.682, 15.975], [6.054, 3.835, 15.983], [4.748, 2.498, 16.048], [0.902, 6.34, 16.059], [0.901, 1.33, 16.061], [4.747, 5.172, 16.05], [7.262, 7.684, 16.072], [3.408, 3.837, 16.078], [7.269, 3.837, 17.278], [3.414, 7.683, 17.265], [6.003, 7.683, 17.305], [2.148, 3.837, 17.317], [4.712, 6.386, 17.31], [0.866, 2.545, 17.326], [0.866, 5.127, 17.325], [4.712, 1.286, 17.31], [3.392, 6.382, 18.515], [7.25, 2.551, 18.558], [3.393, 1.291, 18.515], [7.251, 5.121, 18.558], [6.036, 1.306, 18.525], [2.179, 5.137, 18.569], [6.037, 6.368, 18.526], [2.18, 2.537, 18.569], [4.724, 3.836, 18.496], [0.879, 7.682, 18.497], [6.02, 7.682, 19.745], [2.148, 3.836, 19.829], [4.713, 1.305, 19.732], [0.868, 5.122, 19.812], [4.713, 6.365, 19.73], [0.868, 2.547, 19.811], [3.414, 7.682, 19.752], [7.286, 3.836, 19.835], [0.866, 6.354, 21.058], [4.713, 2.602, 20.895], [7.312, 7.683, 20.899], [3.376, 3.835, 21.081], [0.867, 1.317, 21.058], [4.713, 5.069, 20.896], [2.118, 7.682, 20.905], [6.054, 3.836, 21.086], [7.162, 6.492, 22.213], [3.529, 2.434, 22.219], [7.162, 1.178, 22.213], [3.531, 5.237, 22.219], [2.263, 1.185, 22.215], [5.896, 5.241, 22.219], [2.263, 6.486, 22.214], [5.896, 2.431, 22.219], [0.873, 3.833, 22.217], [4.712, 7.681, 22.293]]}, "structure_relaxed_in_r2scan": {"lattice_angstrom": [[7.693, 0.0, 0.0], [0.0, 7.693, 0.0], [-1.057, -0.008, 38.087]], "species": ["B", "B", "B", "B", "B", "B", "B", "B", "B", "B", "B", "B", "B", "B", "B", "B", "B", "B", "B", "B", "B", "B", "B", "B", "Y", "Y", "Y", "Si", "Si", "Si", "Si", "Si", "Si", "Si", "Si", "Si", "Si", "Si", "Si", "Si", "Si", "Si", "Si", "Si", "Si", "Si", "Si", "Si", "Si", "Si", "Si", "Si", "Si", "Si", "Si", "Si", "Si", "Si", "Si", "Si", "Si", "Si", "Si", "Si", "Si", "Si", "Si", "Si", "Si", "Si", "Si", "Si", "Si", "Si", "Si", "Si", "Si", "Si", "Si", "Si", "Si", "Si", "Si", "Si", "Si", "Si", "Si", "Si", "Si", "Si", "Si", "Si", "Si", "Si", "Si", "Si", "Si", "Si", "Si", "B", "B", "B", "B", "Y", "Y", "B", "B", "B", "B", "B", "B", "B", "B", "B", "B", "B", "B", "B", "B", "B", "B", "B", "B", "B", "B", "B", "B", "B", "B", "B", "B", "B", "B", "Y", "Y", "B", "B", "B", "B", "B", "B", "B", "B", "B", "B", "B", "B", "B", "B", "B", "B", "B", "B", "B", "B", "B", "B", "B", "B", "Y", "Y"], "cartesian_positions_angstrom": [[6.997, 3.847, -14.666], [4.541, 3.847, -14.657], [1.919, 6.336, -14.841], [1.919, 1.352, -14.83], [3.12, 7.692, -14.522], [0.722, 7.692, -14.519], [5.767, 5.178, -14.511], [5.766, 2.514, -14.515], [0.583, 3.847, -13.544], [3.256, 3.847, -13.542], [1.918, 5.027, -13.773], [1.918, 2.665, -13.767], [7.237, 7.692, -13.152], [4.297, 7.692, -13.153], [5.765, 1.408, -13.17], [5.765, 6.286, -13.168], [0.991, 2.627, -12.358], [0.995, 5.07, -12.36], [2.846, 2.624, -12.358], [2.842, 5.073, -12.361], [4.159, 6.192, -12.147], [7.371, 1.499, -12.15], [4.159, 1.5, -12.148], [7.371, 6.193, -12.149], [5.767, 3.846, -12.171], [1.919, 7.695, -12.014], [5.766, 7.694, -10.825], [-0.031, 2.238, -10.299], [3.875, 2.242, -10.297], [-0.033, 5.456, -10.298], [3.877, 5.452, -10.295], [1.922, 1.951, -8.976], [1.922, 5.74, -8.976], [5.769, 5.674, -8.772], [5.769, 2.021, -8.773], [5.77, 7.694, -7.482], [1.922, 3.846, -7.54], [1.923, 7.692, -7.586], [5.769, 3.847, -7.354], [3.8, 3.846, -6.104], [3.823, 0.0, -6.152], [0.044, 3.846, -6.104], [0.024, 0.0, -6.151], [3.846, 5.77, -4.76], [3.846, 1.923, -4.76], [0.0, 5.77, -4.76], [0.0, 1.923, -4.76], [5.77, 1.923, -3.4], [5.77, 5.77, -3.4], [1.923, 1.923, -3.4], [1.923, 5.77, -3.4], [5.77, 3.846, -2.04], [5.77, 7.693, -2.04], [1.923, 3.846, -2.04], [1.923, 7.693, -2.04], [0.0, 0.0, -0.68], [0.0, 3.846, -0.68], [3.846, 0.0, -0.68], [3.846, 3.846, -0.68], [0.0, 1.923, 0.68], [0.0, 5.77, 0.68], [3.846, 1.923, 0.68], [3.846, 5.77, 0.68], [1.923, 5.77, 2.04], [1.923, 1.923, 2.04], [5.77, 5.77, 2.04], [5.77, 1.923, 2.04], [1.923, 7.693, 3.4], [1.923, 3.846, 3.4], [5.77, 7.693, 3.4], [5.77, 3.846, 3.4], [3.846, 3.846, 4.76], [3.846, 0.0, 4.76], [0.0, 3.846, 4.76], [0.0, 0.0, 4.76], [3.848, 5.771, 6.126], [3.848, 1.922, 6.127], [7.694, 5.768, 6.127], [7.694, 1.924, 6.127], [5.771, 1.956, 7.493], [1.925, 5.801, 7.492], [5.771, 5.734, 7.493], [1.925, 1.889, 7.492], [1.934, 3.845, 8.782], [5.778, 7.691, 8.782], [5.77, 3.844, 8.934], [1.923, 7.691, 8.931], [0.095, 3.844, 10.21], [3.938, 7.69, 10.213], [7.61, 7.69, 10.232], [3.763, 3.844, 10.237], [3.816, 1.903, 11.61], [7.665, 5.75, 11.604], [7.666, 1.937, 11.603], [3.816, 5.784, 11.61], [5.746, 2.628, 12.831], [1.894, 6.476, 12.841], [1.894, 1.21, 12.841], [5.745, 5.056, 12.832], [5.995, 2.472, 14.845], [2.138, 6.329, 14.861], [2.137, 1.35, 14.863], [5.993, 5.207, 14.847], [4.682, 7.685, 14.962], [0.823, 3.838, 14.967], [7.127, 1.417, 15.294], [7.126, 6.26, 15.294], [3.28, 5.282, 15.296], [3.278, 2.396, 15.297], [2.172, 7.685, 16.047], [6.034, 3.838, 16.026], [4.755, 2.493, 16.079], [0.901, 6.334, 16.105], [0.901, 1.343, 16.107], [4.755, 5.184, 16.084], [7.228, 7.685, 16.121], [3.365, 3.839, 16.096], [7.271, 3.838, 17.324], [3.395, 7.685, 17.352], [6.019, 7.685, 17.408], [2.142, 3.838, 17.372], [4.712, 6.376, 17.366], [0.869, 2.537, 17.388], [0.869, 5.138, 17.385], [4.712, 1.298, 17.358], [3.391, 6.349, 18.54], [7.238, 2.556, 18.582], [3.398, 1.329, 18.541], [7.242, 5.12, 18.582], [6.026, 1.35, 18.548], [2.185, 5.138, 18.593], [6.034, 6.329, 18.548], [2.188, 2.538, 18.593], [4.726, 3.834, 18.46], [0.892, 7.684, 18.449], [6.055, 7.685, 19.694], [2.141, 3.838, 19.831], [4.71, 1.306, 19.757], [0.864, 5.133, 19.812], [4.709, 6.364, 19.746], [0.864, 2.541, 19.806], [3.382, 7.685, 19.715], [7.286, 3.838, 19.836], [0.865, 6.345, 21.085], [4.71, 2.613, 20.905], [7.342, 7.685, 20.858], [3.369, 3.837, 21.095], [0.865, 1.328, 21.077], [4.71, 5.058, 20.898], [2.091, 7.685, 20.872], [6.057, 3.837, 21.104], [7.136, 6.536, 22.194], [3.539, 2.44, 22.242], [7.141, 1.142, 22.196], [3.549, 5.24, 22.239], [2.274, 1.156, 22.2], [5.869, 5.246, 22.238], [2.279, 6.522, 22.198], [5.879, 2.434, 22.241], [0.869, 3.834, 22.159], [4.703, 7.687, 22.479]]}}], "notes_on_the_results": {"notes": ["the search could add or remove atoms at the chemical potentials given, as if from a reservoir, and the interface energy includes what that gained; had the two crystals been their only source, with pure elements left over, the same cells would give 2.26 J/m², or less if those elements reacted in turn"]}, "run_times": ["structure search with the learned potential PET-MAD, 2 runs (161 to 220 atoms): 952 to 1,261 s each on 16 vCPUs (Intel Xeon).", "r²SCAN relaxation in our DFT code, 2 runs (161 to 220 atoms): 442 to 704 s each on 16 vCPUs (AMD EPYC, Intel Xeon).", "r²SCAN single point in our DFT code (220 atoms): 562 s on 16 vCPUs (AMD EPYC).", "r²SCAN single point in our DFT code (161 atoms): 77 s on 16 vCPUs (AMD EPYC)."]}